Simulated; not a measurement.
{"property": "core-level binding energies and their shifts (XPS)", "surface": "hydroxylated α-Al₂O₃(0001), with 15.3 bridging OH per nm²", "species": "SnBr4 (tin tetrabromide), adsorbed whole. Its Sn is bonded to 1 O of the surface. It accepts 6 hydrogen bonds. Within the slab 1 Al–O bond opened.", "structure_from": "r²SCAN+rVV10 in our DFT code relaxed it, after a search with a learned potential. It's a structure in which the adsorbate stays whole, but not the lowest. In that functional it lies at -0.88 eV from the clean slab and the free adsorbate.", "series": ["Core levels after adsorption of compounds of Sn on hydroxylated α-Al₂O₃(0001), with 15.3 bridging OH per nm², changing the ligands", "Core levels after adsorption of the compounds MBr4 on hydroxylated α-Al₂O₃(0001), with 15.3 bridging OH per nm², changing the central atom M", "Core levels after adsorption of SnBr4 on the metals, nitrides and oxides that meet in selective deposition, changing the surface"], "slab": "The slab was cut from the bulk crystal, with 4 Al–O₃–Al layers, of which the lowest is held. Each outer Al was replaced by three H. Its back is bare and relaxed. Here its cell has 49 Al, 84 O, 21 H, Sn and 4 Br in all, on 1.37 nm², which makes 0.73 of the added species per nm².", "definition": "A binding energy is the energy that takes one electron out of that atom's core shell, with the other electrons relaxed and the nuclei held, as in the main line of an X-ray photoelectron spectrum (XPS). It counts from the clean face's vacuum level, with the substrate's own lines held where they are on the clean face, as spectra are aligned in practice. A measured spectrum counts from the sample's Fermi level, and so lies several eV lower, so it's the distances between the lines here, the substrate's included, that compare with one. A shift is this line less the other, so that a positive one is a higher binding energy. Its initial-state part is the change in the depth of the shell's Kohn–Sham level without a hole, and its final-state part is the rest, which is negative where the hole is better screened. Satellites, multiplets and vibrations are left out.", "method": "Plane-wave PAW DFT in VASP 6.6.1, in r²SCAN, HSE06 and PBEsol, all on that one structure, with a cutoff of 450 eV, real-space projectors, Gaussian smearing of 0.05 eV, the Γ point, and the Coulomb kernel cut off across the vacuum. The PAW files are Al_GW, O, H, Sn_d and Br_GW. Each energy is the difference of two self-consistent total energies, with and without the hole (ΔSCF). The hole is spherical and has no spin, and the rest of the core is frozen. The runs have no spin. The electron leaves the slab. Our own classical correction turns the thin slab, with a hole in every cell, into a thick solid with one hole. It treats the hole as a charge in a layered dielectric (after Komsa and Pasquarello, Phys. Rev. Lett. 110, 095505, 2013), whose permittivity is the slab's own answer to a field in r²SCAN. With a hole the bands' fillings are held, with few or no empty bands, so VASP's warnings of too few bands and of their order are expected. The energy is minimised until a step gains under 3 meV, or for at most 16 steps (twice, if those still gain over 30), in PBEsol from the ground state's orbitals, and then in each other functional from the last one's. That aims at the state which grows out of the ground state, though where the hole pulls an empty level down, electrons can drift into it. Charges are Bader's, from critic2, and count the hole's own. They're only a rough guide to a shift, since a hole makes its atom's basin swell, and the border between two atoms of one element moves easily. So a species' gain of Bader electrons overstates what the hole draws from the slab, most of all where its atom is bonded to the surface. A bond here is a distance within about 0.4 Å of the sum of two covalent radii.", "scale": "The calculation gives only differences, so each functional is made to match one measured line of each element, which no shift depends on: Sn 3d5/2 at 484.9 eV from the Fermi level in white tin (as given by the X-Ray Data Booklet), with HSE06 made to match r²SCAN on SnMe4 gas instead; Br 3d5/2 at 77.36 eV in HBr gas (as given by Beach, 1985); O 1s at 539.9 eV in H2O gas (as given by Ozaki et al., 2016); Al 2p3/2 at 72.7 eV from the Fermi level in aluminium (as given by Preobrajenski et al., 2021), with HSE06 made to match r²SCAN on AlCl3 gas instead. ", "known_errors": "Our lab check was on OH, water and small molecules on oxides, half of them on TiO₂. r²SCAN missed 14 measured shifts between two lines of one element in one sample by 0.30 eV on average, or 11% of their mean size (HSE06 by 0.31 eV and PBEsol by 0.29 eV), and by 1.1 at most, and had the right sign in 14 of the 14 of 0.2 eV or more. It missed 4 distances between lines of unlike elements by 0.34 eV on average, or 0.16% (HSE06 by 0.26 eV and PBEsol by 0.53 eV), and by 0.5 at most. That met our own marks. It had no case like this one, with such a species on this sort of substrate, so these values' errors may be larger. The scale of Sn and Al is set in a metallic crystal, and carries over to other materials less well. On such scales r²SCAN's binding energies of gases were off from measurements by -0.1 to +0.1 eV for Sn, -1.2 to -0.3 eV for Ti, -1.1 to -0.3 eV for Cr, +0.3 to +0.4 eV for Fe and +0.2 to +0.9 eV for Co (at most 0.3%), and no other element was tested. A distance between such a line and another element's has that error too, and shifts between like compounds should be surer. On the molecules by which we chose the PAW files, r²SCAN's shifts differed on average from those of all-electron PySCF, whose whole core relaxes, by 0.03 eV for Sn (1%; 5 molecules; 0.17 eV in the final-state part alone), 0.08 eV for Br (3%; 4 molecules; 0.01 eV in the final-state part alone), 0.03 eV for O (2%; 8 molecules; 0.05 eV in the final-state part alone) and 0.15 eV for Al (6%; 6 molecules; 0.09 eV in the final-state part alone). In tests on a few insulators and semiconductors, a line moved by 0.03 eV on average and 0.16 at most with the holes twice as far apart, at the same coverage (21 holes, in PBEsol); by 0.03 eV on average and 0.10 at most with a thicker slab (9 holes, in PBEsol); by 0.01 eV on average and 0.08 at most with a finer k-mesh (15 holes, in PBEsol); by 0.03 eV on average and 0.13 at most with a cutoff of 600 eV and exact projectors (9 holes, in r²SCAN). Between our thin slabs of one compound, the distance of the substrate's own lines from each other varies by up to about 0.4 eV (0.7 in SrTiO₃). No shift of a surface species from a free molecule was checked against measurements, and such a one also has the error of the face's vacuum level. The lines are for this coverage, and include the field of the species in the other cells. In three PBEsol tests outside metals, a quarter of the coverage moved a line by 0.14 to 0.37 eV, or 14 to 27% of the species' change to the vacuum level. A line also depends on its structure: bonds 0.02 Å shorter moved one molecule's Hf 4f by 0.22 eV.", "substrate": {"about": "Its own lines are of a hole on one atom near the clean slab's middle, which is only 4 Å under its outermost atoms, moved by their initial-state shifts to the mean of that element's atoms there.", "binding_energy_eV": {"Al 2p3/2": {"r²SCAN": 77.52, "HSE06": 77.42, "PBEsol": 77.28}, "O 1s": {"r²SCAN": 534.24, "HSE06": 534.16, "PBEsol": 534.34}}, "standard_deviation_of_those_atoms'_levels_in_r²SCAN_eV": {"Al": 0.13, "O": 0.04}, "electronic_permittivity_in_the_slab's_middle_in_r²SCAN": 3.1, "change_of_the_vacuum_level_from_the_clean_face's_in_r²SCAN_eV": 1.2}, "lines": [{"line": "Sn 3d5/2", "atom": "Sn1", "which_is": "Sn in SnBr4, bonded to 4 Br, and to O of the surface", "atoms_like_it_with_itself": 1, "bond_lengths_ang": {"Br": [2.55, 2.55, 2.58, 2.6], "surface O": [2.08]}, "height_over_the_clean_face's_outermost_heavy_atom_ang": 2.5, "binding_energy_eV": {"r²SCAN": null, "HSE06": null, "PBEsol": null}}, {"line": "Br 3d5/2", "atom": "Br2", "which_is": "Br in SnBr4, bonded to Sn", "atoms_like_it_with_itself": 4, "bond_lengths_ang": {"Sn": [2.55]}, "hydrogen_bonds": ["accepted from O, 2.42 Å from the H"], "height_over_the_clean_face's_outermost_heavy_atom_ang": 3.2, "doubt": "Its energy was slow to settle, probably as electrons drifted into a level that the hole pulls down. So every functional's value may include some or all of that transfer, and a measured line may be split, or lie higher. ", "binding_energy_eV": {"r²SCAN": 73.62, "HSE06": 73.61, "PBEsol": 73.62}, "shifts": [{"from": "free SnBr4's Br bonded to Sn", "eV": {"r²SCAN": -2.63, "HSE06": -2.64, "PBEsol": -2.62}, "initial-state_part_in_r²SCAN_eV": -1.68, "final-state_part_in_r²SCAN_eV": -0.95}], "in_r²SCAN": {"bader_charge_without_and_with_the_hole_e": [-0.48, 0.12], "species'_gain_of_bader_electrons_with_the_hole": 0.18, "range_of_the_like_atoms'_initial-state_shifts_from_this_one_eV": [-0.08, 0.07], "correction_for_the_hole's_images_already_included_eV": 2.53}}, {"line": "O 1s", "atom": "O3", "which_is": "surface O bonded to H and Al, and to Sn of the species", "atoms_like_it_with_itself": 1, "bond_lengths_ang": {"H": [1.0], "Al": [1.98], "species Sn": [2.08]}, "hydrogen_bonds": ["donated to O, 1.82 Å from the H", "donated to O, 2.19 Å from the H"], "height_over_the_clean_face's_outermost_heavy_atom_ang": 0.4, "binding_energy_eV": {"r²SCAN": 536.42, "HSE06": 536.36, "PBEsol": 536.35}, "shifts": [{"from": "the substrate's own line", "eV": {"r²SCAN": 2.18, "HSE06": 2.2, "PBEsol": 2.01}, "initial-state_part_in_r²SCAN_eV": 2.36, "final-state_part_in_r²SCAN_eV": -0.18}], "in_r²SCAN": {"bader_charge_without_and_with_the_hole_e": [-1.39, -0.92], "correction_for_the_hole's_images_already_included_eV": 2.37}}, {"line": "Al 2p3/2", "atom": "Al4", "which_is": "surface Al bonded to 5 O", "atoms_like_it_with_itself": 1, "bond_lengths_ang": {"O": [1.81, 1.85, 1.86, 1.86, 1.9]}, "height_over_the_clean_face's_outermost_heavy_atom_ang": -1.3, "binding_energy_eV": {"r²SCAN": 78.01, "HSE06": 77.93, "PBEsol": 77.76}, "shifts": [{"from": "the substrate's own line", "eV": {"r²SCAN": 0.49, "HSE06": 0.51, "PBEsol": 0.48}, "initial-state_part_in_r²SCAN_eV": 0.36, "final-state_part_in_r²SCAN_eV": 0.13}], "in_r²SCAN": {"bader_charge_without_and_with_the_hole_e": [2.51, 2.96], "correction_for_the_hole's_images_already_included_eV": 2.2}}], "agreement_of_the_functionals": {"shifts_whose_sign_they_agree_on": 3, "shifts_whose_sign_they_disagree_on": 0, "their_mean_span": "0.08 eV, or 5% of the shifts' mean size"}, "clean_face's_top_atoms'_binding_energies_in_r²SCAN_eV": ["O bonded to H and 2 Al, 0.0 Å deep: 535.89", "Al bonded to 6 O, 0.9 Å deep: 77.47", "Al bonded to 6 O, 1.2 Å deep: 77.80", "O bonded to 4 Al, 2.2 Å deep: 534.48"], "structure": {"about": "In Å, with z along the outward normal. The atoms with lines are numbered, and the rest of the species and the slab's nearest atoms follow.", "cell_ang": [[12.576, 0.0, 0.0], [-6.288, 10.891, 0.0], [0.0, 0.0, 20.0]], "atoms": ["Sn1 0.00 0.00 0.00", "Br2 0.87 2.29 0.70", "O3 0.03 0.05 -2.08", "Al4 -1.69 0.70 -3.80", "Br -0.90 -2.26 0.73", "Br -2.38 0.93 0.46", "Br 2.36 -0.91 0.51", "H 0.83 0.62 -2.29", "O -3.22 1.12 -4.67", "O -1.17 -0.90 -4.57", "O -0.43 1.79 -4.62", "O -1.79 2.09 -2.57", "O -2.74 -0.28 -2.56", "Al 0.22 -1.45 -3.36", "H -2.70 0.02 -1.65", "H 2.02 -1.85 -1.65", "H -1.88 2.00 -1.61", "H -0.71 -2.78 -1.61", "H 1.00 2.94 -1.62", "H 2.97 0.30 -1.62", "O 1.77 -1.93 -2.57", "O 2.64 0.58 -2.49", "Al -4.33 0.15 -3.38", "O -0.94 -2.52 -2.51", "Al -0.68 3.26 -3.37", "O 1.30 -0.44 -4.57", "O 0.86 2.79 -2.56", "H -4.00 2.34 -2.48", "O -2.08 3.72 -4.64", "Al -3.41 2.76 -5.50", "O -4.01 -1.29 -4.64"]}, "run_times": ["the ground state of a slab in VASP, in PBEsol and then r²SCAN and then HSE06, with its answer to a field (159 atoms): 1,432 s on 16 vCPUs (AMD EPYC).", "a core hole of a slab in VASP, in PBEsol and then r²SCAN and then HSE06, 4 runs (159 atoms): 1,259 to 2,055 s each on 16 vCPUs (AMD EPYC)."]}